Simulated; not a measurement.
{"material": "amorphous Si₃N₄", "defect": "interstitial Li", "method": "These results are calculated by density functional theory, in the hybrid HSE06 unless a key names another functional. The film is modelled by 6 periodic cells, with no surface, which were chosen from 32 for a low energy, a wide gap and few dangling bonds. First learned NEP potentials quenched them from the melt at about 20 K/ps and a chosen density, with springs against gas molecules, and the learned PET-MAD-S 1.6 annealed those. r²SCAN then aged each by keeping whichever of over 100 local disturbances lowered it, and r²SCAN+rVV10 relaxed it to zero stress. Plain r²SCAN then relaxed its atoms once more. Each site is a random hollow of a cell. The film only relaxes about the defect, and isn't melted or annealed with it, so an impurity that was there during growth may be bonded otherwise. The search can move the defect by a bond or more, and to another place at each charge. Our plane-wave PAW DFT code relaxed each charge at fixed volume and spin, first in r²SCAN (500 eV) from distorted starts and from the neighbouring charges' structures, and then in HSE06 (450 eV) from the best of those, at Γ. Spin–orbit coupling and zero-point motion are left out. Charged cells have Kumagai and Oba's correction, and vertical levels that of Gake et al., both in our own code, with the film's dielectric constants from perturbation theory in r²SCAN, at Γ in one to three of its cells.", "known_error": "In our tests, mostly on vacancies, H and main-group guests in oxides and nitrides, a site's thermodynamic level in HSE06 moved by 0.05 eV in VASP at the same structures (root mean square), by 0.2 in a cell four times as large, and by 0.2 with 60% more starts, which moved a mean of six sites by 0.1. Most hardly moved, and a few by 1 eV or more. Those starts moved HSE06's vertical levels by 0.4 eV, and formation energies in both HSE06 and r²SCAN by 0.2, apart from two sites in Si₃N₄. Where we compared them, HSE06's gaps of such cells lay from about 1.5 eV under measured ones (SiO₂ and AlN) to about 1 over (Nb₂O₅), so whether a level near an edge is in a real film's gap isn't settled.", "check_against_measurements": "We found no measured level of an identified defect in an amorphous nitride. In HSE06, eleven vertical levels in amorphous oxides were 0.9 eV from measured absorption, photoemission and detrapping energies (root mean square), which misses our bar of 0.6, though an absorption also has the attraction that these leave out. The error in a change was 1.2 eV, against 2.1 for predicting none. HSE06's thermodynamic levels in two silicate glasses failed against redox potentials in melts: under 80% of pairs were in order, and changes were worse than predicting none. A melt compensates each charge and these cells don't, and the errors follow the defect's charge, by about 1 eV for each unit.", "definitions": "A level is the Fermi level at which two relaxed charges are equal in energy, whatever barrier lies between them. A vertical level keeps the atoms of its first charge, and has no attraction between electron and hole. Each method's edges are its own highest filled and lowest empty levels of the same cell with nothing added. They can be tail states, and they and the film's own traps can lie on the miscoordinated atoms that a fast quench leaves. U is the level at which a charge gains an electron less that at which it loses one. It is given only at sites where every carrier is on or beside the defect, and the spin on the Li changes in both steps with no bond between anions made or broken, so its mean needn't be the difference of the mean levels. A carrier counts as spread if under about half of it lies in a sphere of 15 atoms' volume. So small a cell can't hold a shallow, hydrogen-like state. A state with no unpaired electron is spin-restricted. Each method has its own state of each charge, which is the lowest that it found, except that one with a spread carrier has to be 0.7 eV lower to count, and one with a carrier trapped elsewhere 0.5 eV. Charges that weren't tried can be lower, as the film itself can trap further carriers. A bond is any contact within 0.45 Å of the covalent radii's sum that no third atom bridges at over 80°. Formation energies have the Fermi level at the method's own valence edge, and exchange atoms with bcc Li. They leave out what the glass itself gained, where undoing the defect shows a gain. If the Li held all the change, its formal valence would be the charge. An atom's spin or share is that in its Voronoi cell.", "charges_tried": ["+1", "0"], "site": "4 of 6", "place_angstrom": [9.62, 8.77, 2.79], "the_host_cells_atoms_by_number_of_bonds_in_r2scan": {"N": {"2": 3, "3": 56, "4": 5}, "Si": {"4": 46, "5": 2}}, "structure_before_relaxing_made_from_the_r2scan_host": {"lattice_angstrom": [[10.895, -0.11, -0.23], [-0.111, 10.593, 0.037], [-0.231, 0.037, 10.568]], "positions_angstrom": {"N1": [8.18, 4.23, 0.93], "N2": [6.52, 0.1, 9.46], "N3": [7.82, 9.2, 4.79], "N4": [3.16, 2.53, 0.58], "N5": [0.16, 4.86, 8.09], "N6": [5.73, 0.32, 6.84], "N7": [5.23, 3.56, 2.25], "N8": [5.9, 0.13, 4.06], "N9": [1.57, 10.33, 7.78], "N10": [7.11, 6.58, 0.59], "N11": [5.29, 4.15, 7.15], "N12": [2.09, 9.65, 10.44], "N13": [7.27, 9.54, 2.02], "N14": [4.32, 7.58, 6.56], "N15": [3.23, 3.65, 5.17], "N16": [2.48, 4.24, 2.72], "N17": [7.47, 2.34, 8.16], "N18": [1.25, 0.19, 2.22], "N19": [9.86, 2.35, 6.88], "N20": [9.54, 6.27, 9.98], "N21": [8.59, 1.46, 0.4], "N22": [4.88, 6.47, 9.06], "N23": [1.02, 7.09, 6.51], "N24": [9.58, 3.28, 4.01], "N25": [4.81, 5.26, 4.49], "N26": [6.9, 1.74, 2.34], "N27": [1.92, 1.7, 6.45], "N28": [6.91, 8.38, 7.76], "N29": [8.71, 10.39, 7.96], "N30": [4.51, 9.2, 8.72], "N31": [4.66, 8.19, 0.63], "N32": [4.71, 6.1, 1.79], "N33": [8.92, 7.16, 2.11], "N34": [7.29, 5.13, 8.63], "N35": [2.18, 9.92, 4.8], "N36": [9.76, 3.53, 9.56], "N37": [10.87, 2.75, 1.55], "N38": [7.17, 5.26, 3.31], "N39": [8.37, 8.78, 10.25], "N40": [5.85, 2.62, 10.38], "N41": [7.79, 4.11, 5.99], "N42": [1.22, 1.8, 4.05], "N43": [1.27, 2.48, 8.97], "N44": [5.33, 8.03, 3.6], "N45": [9.33, 7.93, 6.5], "N46": [3.6, 4.05, 9.38], "N47": [-0.28, 8.82, 8.97], "N48": [2.66, 8.55, 2.48], "N49": [1.31, 4.8, 0.21], "N50": [10.42, 10.21, 5.78], "N51": [2.99, 6.85, 4.39], "N52": [9.47, 0.51, 3.03], "N53": [5.72, 2.46, 4.88], "N54": [2.82, 5.52, 7.28], "N55": [0.02, 5.5, 2.73], "N56": [2.38, 7.81, 8.79], "N57": [3.78, 1.49, 3.0], "N58": [8.13, 1.24, 5.53], "N59": [3.88, 1.31, 8.79], "N60": [9.49, 5.95, 4.81], "N61": [0.95, 4.51, 5.32], "N62": [0.29, 7.95, 4.06], "N63": [0.25, 8.2, 1.18], "N64": [6.75, 6.78, 5.57], "Si65": [7.53, 9.54, 8.91], "Si66": [2.08, 3.61, 10.06], "Si67": [6.29, 0.96, 5.51], "Si68": [5.5, 5.11, 2.94], "Si69": [5.27, 7.87, 7.98], "Si70": [10.62, 7.15, 2.35], "Si71": [8.03, 5.71, 1.96], "Si72": [4.94, 7.01, 5.02], "Si73": [5.34, 6.65, 0.23], "Si74": [1.35, 0.1, 6.06], "Si75": [7.65, 8.09, 6.18], "Si76": [7.79, 5.53, 4.99], "Si77": [4.2, 5.05, 8.19], "Si78": [5.13, 0.16, 8.33], "Si79": [10.46, 7.28, 5.35], "Si80": [6.63, 3.06, 1.33], "Si81": [-0.21, 3.17, 8.38], "Si82": [4.85, 3.74, 5.55], "Si83": [8.1, 0.59, 1.91], "Si84": [1.75, 2.88, 5.28], "Si85": [2.38, 0.58, 3.5], "Si86": [2.02, 8.28, 4.08], "Si87": [7.11, 1.65, 9.69], "Si88": [3.44, 8.7, 9.91], "Si89": [10.62, 5.05, 9.49], "Si90": [6.99, 3.97, 7.55], "Si91": [8.9, 2.9, 5.45], "Si92": [9.89, 9.35, 7.28], "Si93": [9.53, 2.9, 0.5], "Si94": [7.93, 5.56, 10.0], "Si95": [7.91, 8.21, 1.15], "Si96": [9.12, -0.08, 4.68], "Si97": [0.98, 4.37, 1.87], "Si98": [1.35, 9.15, 8.96], "Si99": [4.19, 7.75, 2.26], "Si100": [2.68, 7.22, 7.19], "Si101": [3.54, 2.98, 2.14], "Si102": [11.0, 1.32, 2.58], "Si103": [2.93, 5.1, 4.26], "Si104": [5.48, 1.63, 3.37], "Si105": [6.51, 9.3, 3.63], "Si106": [1.56, 9.36, 1.39], "Si107": [1.18, 5.39, 6.84], "Si108": [2.27, 1.35, 8.1], "Si109": [10.42, 4.69, 4.07], "Si110": [8.53, 1.32, 7.27], "Si111": [9.9, 7.98, 10.1], "Si112": [4.21, 2.55, 9.93], "Li113": [9.62, 8.77, 2.79]}}, "gap_in_hse06_ev": 4.14, "gap_in_r2scan_ev": 3.26, "levels": [{"charges": "+1/0", "above_valence_edge_in_hse06_ev": 2.41, "below_conduction_edge_in_hse06_ev": 1.73, "above_valence_edge_in_r2scan_ev": 1.75, "notes_on_hse06": ["Here a carrier lies mainly on the film's atoms beyond the defect's first neighbours at charge 0, in a trap that the film has anyway or that the defect made."]}], "states_in_hse06": [{"charge": "+1", "unpaired_electrons": 0, "lowest_of_the_charges_tried_at_fermi_levels": "below 2.41 eV", "formation_energy_in_r2scan_ev": -2.74, "correction_included_in_hse06_ev": 0.23, "bonds_of_the_added_Li": "N at 1.87, N at 2.01, N at 2.22, N at 2.41 Å", "unpaired_electrons_tried_in_either_method": [0], "starts": {"HSE06": 1, "r²SCAN": 8}, "largest_force_ev_per_angstrom": 0.037, "relaxed_positions_of_atoms_that_moved_over_0.15_angstrom": {"N18": [1.31, 0.06, 2.16], "N37": [10.78, 2.87, 1.63], "N48": [2.69, 8.39, 2.44], "N61": [0.86, 4.43, 5.44], "Si85": [2.23, 0.63, 3.41], "Si102": [10.51, 2.01, 3.11], "Li113": [10.57, 9.72, 2.65]}}, {"charge": "0", "unpaired_electrons": 1, "carriers": "some trapped elsewhere in the film", "lowest_of_the_charges_tried_at_fermi_levels": "above 2.41 eV", "formation_energy_in_r2scan_ev": -0.99, "bonds_of_the_added_Li": "N at 1.86, N at 2.03, N at 2.27, N at 2.37 Å", "atoms_with_most_spin": [{"atom": "Si80", "spin": 0.46, "from_the_added_atom_angstrom": 5.9, "bonds": "N at 1.70, N at 1.70, N at 1.75 Å"}, {"atom": "N1", "spin": 0.14, "from_the_added_atom_angstrom": 5.8, "bonds": "Si at 1.71, Si at 1.77, Si at 1.80 Å"}], "other_minima": [{"uncorrected_energy_over_this_in_hse06_ev": 1.35, "unpaired_electrons": 1, "carriers": "on or beside the defect"}], "unpaired_electrons_tried_in_either_method": [1], "starts": {"HSE06": 2, "r²SCAN": 22}, "largest_force_ev_per_angstrom": 0.035, "relaxed_positions_of_atoms_that_moved_over_0.15_angstrom": {"N1": [8.55, 4.49, 0.81], "N6": [5.85, 0.32, 6.93], "N7": [5.02, 3.41, 2.46], "N18": [1.27, 0.02, 2.15], "N20": [9.6, 6.36, 9.83], "N21": [8.52, 1.58, 0.47], "N26": [6.75, 1.71, 2.37], "N37": [10.79, 2.87, 1.62], "N42": [1.08, 1.83, 4.09], "N48": [2.68, 8.37, 2.43], "N52": [9.37, 0.62, 3.13], "N57": [3.61, 1.45, 3.07], "N61": [0.86, 4.42, 5.42], "Si80": [6.39, 3.07, 1.42], "Si85": [2.16, 0.57, 3.43], "Si101": [3.38, 2.91, 2.19], "Si102": [10.49, 2.02, 3.09], "Si104": [5.31, 1.64, 3.42], "Li113": [10.49, 9.71, 2.57]}}]}